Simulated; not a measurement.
{"formula": "BaAu", "space_group": "Cmcm", "property": "electric field gradients and quadrupole couplings", "method": {"name": "r²SCAN", "program": "our DFT code", "known_error": "These runs use's own PAW data, which differ from the ground state's."}, "notes": ["The gradients are for atoms at rest. Vzz is the tensor's principal value of largest size. A coupling is the size of eQVzz/h, for the isotope's tabulated quadrupole moment Q (Stone, IAEA, INDC(NDS)-0833, 2021).", "Spin–orbit coupling is left out, which can move the gradients at and beside Au. In our tests it moved some heavy elements' by next to nothing, and Bi's in Bi₂Se₃ by over half."], "caution": "Some of these results are doubtful; see the notes after them.", "values": {"sites": {"Ba": {"Vzz_1e21_V_per_m2": 2.35, "asymmetry": 0.56, "isotope": "137Ba", "quadrupole_coupling_size_MHz": 13.4, "highest_NQR_line_MHz": 7.05}, "Au": {"Vzz_1e21_V_per_m2": 9.43, "asymmetry": 0.64, "Vzz_axis": "along a", "isotope": "197Au", "quadrupole_coupling_size_MHz": 125, "highest_NQR_line_MHz": 66.4}}}, "structure": {"cell": {"a": 4.467, "b": 12.116, "c": 4.983}, "sites": [["Ba", "4c", 0, 0.1348, 0.25], ["Au", "4c", 0, 0.4204, 0.25]], "relaxed_in": "r²SCAN", "starting_structure": "a calculated one from the Alexandria database"}, "ground_state": {"method": "r²SCAN", "program": "our DFT code", "energy_above_hull_meV_per_atom": 0, "magnetic_order": "none"}, "repeats": [{"of": "a calculation of field gradients", "report": ["Electric field gradients at Au, by VASP in r²SCAN, for the crystal at rest. Vzz is the tensor's principal value of largest size, in 10²¹ V/m², and η its asymmetry. C_Q is the size of eQVzz/h, for ¹⁹⁷Au, which has spin 3/2 and Q = +547 mb. Every atom is held where it was in our DFT code's calculation of the field gradients.", "Au: Vzz = +9.29 along a and η = 0.62, so ¹⁹⁷Au has C_Q = 123 MHz and its NQR line at 65.2 MHz.", "Vzz at other sites: Ba +2.26.", "Spin–orbit coupling is left out, which can move the gradients at and beside Au.", "The number of sites follows from the structure, which the repeat holds, so it isn't checked.", "In our repeats of about 150 crystals, VASP's gradients of over 10²¹ V/m² at Os to Hg differed in size from those of our DFT code by a median 19%, and were the larger four times in five."]}], "notes_on_the_results": {"notes": ["By Löwdin's projections in our DFT code, Au's d orbitals hold 9.72 electrons, and dxy + dx²−y² − (dxz + dyz)/2 − dz² is 0.00, with z along the axis of Vzz. These counts move charge from anions to cations, so they compare only between sites with like neighbours, and to about 0.03 electron. A positive imbalance makes Vzz more positive, but uneven p orbitals, which aren't counted, often outweigh it.", "The gradient at Au is less sure than the known error says. Those of linear gold(I) were 11 to 38% too small, and those of square-planar gold(III) up to 1.9 mm/s off, most of all where the measured one is near zero.", "At Ba, a coarser mesh of k-points may change the gradient by up to a quarter, or by 0.04 × 10²¹ V/m² where it is small."]}, "run_times": {"this_property": ["Our DFT code, r²SCAN single point with electric field gradients (4 atoms, 7,800 k-points): 3.5 min on 4 vCPUs (Intel Xeon).", "Our DFT code, r²SCAN single point with electric field gradients on a coarser k-mesh as a check (4 atoms, 3,024 k-points): 45 s on 4 vCPUs (Intel Xeon).", "Our DFT code, r²SCAN single point (4 atoms, 1,600 k-points): 20 s on 4 vCPUs (AMD EPYC).", "Together these used 18 vCPU-minutes."]}}